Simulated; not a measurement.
{"formula": "MnFeP4O12", "space_group": "C2/c", "property": "band gap and magnetic moments under pressure", "method": {"name": "r²SCAN+U (U = 1.7 eV on Mn and 2.5 eV on Fe), from cells of slightly less and more volume with the shape and atoms relaxed, at 0 K", "program": "dft", "known_error": "In our tests of r²SCAN on nine mostly stiff crystals without moments, the gap's dE/d ln V was on average 1.0 eV from the measured one and its dE/dP 7 meV per GPa, though a soft crystal's error per GPa can be many times that, and those tests say nothing of a magnet's slopes."}, "notes": ["The remaining notes are on the crystal's structure and ground state.", "In our tests on oxides, the gap in r²SCAN with a U missed measured ones by 0.5 eV on average, and was about as often too wide as too narrow.", "r²SCAN+U can choose the wrong magnetic order, or give one to a crystal that really has none."], "caution": "Some of these results are doubtful; see the notes after them.", "values": {"gap_slope_with_pressure_meV_per_GPa": -4.9, "gap_slope_with_log_volume_eV": 0.29, "least_direct_gap_slope_with_log_volume_eV": 0.3, "log_moment_slope_with_log_volume": 0.01, "hydrostatic_bulk_modulus_GPa": 60.0}, "structure": {"cell": {"a": 12.066, "b": 8.459, "c": 10.008, "beta": 119.17}, "sites": [["Mn", "4e", 0, 0.5479, 0.25], ["Fe", "4c", 0.25, 0.25, 0], ["P", "8f", 0.0086, 0.232, 0.476], ["P", "8f", 0.194, 0.0043, 0.6977], ["O", "8f", 0.0393, 0.3722, 0.4135], ["O", "8f", 0.0471, 0.2538, 0.9193], ["O", "8f", 0.0826, 0.1183, 0.163], ["O", "8f", 0.1342, 0.1271, 0.5594], ["O", "8f", 0.2031, 0.4207, 0.8183], ["O", "8f", 0.2285, 0.0808, 0.8453]], "relaxed_in": "r²SCAN+U (U = 1.7 eV on Mn and 2.5 eV on Fe)", "starting_structure": "a guess, made by putting other elements into another crystal's structure, and relaxing or resizing it with learned potentials"}, "ground_state": {"method": "r²SCAN+U", "program": "dft", "energy_above_hull_meV_per_atom": 0, "band_gap_eV": 3.78, "magnetic_order": "antiferromagnetic"}, "notes_on_the_results": {"notes": ["With 2% less and more volume (steps of 0.02 in ln V), and the shape and atoms relaxed, in the same magnetic order, the pressure changes by +1.24 and −1.16 GPa, which is a bulk modulus of 60.0 GPa. Each 1% of volume changes a by 0.52%, b by 0.15% and c by 0.39%, and the angles too.", "The r²SCAN+U gap changes by −7 meV when squeezed and by +5 meV when stretched, so dE/d ln V is 0.29 eV and dE/dP is −4.9 meV per GPa.", "The gap stays direct, so the least direct gap has nearly the same slope.", "The integral of the spin density's size, which is 0.50 μB per atom, changes by −0.02% when squeezed and by +0.02% when stretched, so d ln m/d ln V is 0.01.", "A slope of under 1 eV in the volume is within the method's error, so even its sign is unsure."]}, "run_times": {"this_property": ["r²SCAN+U relaxation in a fixed cell, 7 runs (72 atoms, 48 k-points, spin-polarised): from 87 s (5 steps) to 7.2 min (7 steps) on 16 vCPUs, summing to 23 min.", "r²SCAN+U single point with band energies, 3 runs (72 atoms, 48 k-points, spin-polarised): from 53 s (bands at 23 k-points) to 4.2 min (bands at 32 k-points) on 16 vCPUs, summing to 6.9 min.", "Together these used 8.0 vCPU-hours."]}}